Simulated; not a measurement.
{"step": "SiHC(CH3)(NCH3)2* → Me-amd* + SiH*", "abbreviations": {"Me-amd": "N,N'-dimethylacetamidinate, C4H9N2"}, "face": "Ir(111)", "about": "Part of a network of reactions for the thermal atomic layer deposition of Ir on itself. The slab was cut from the crystal at rev-vdW-DF2's lattice (a = 3.859 Å), and is 11.1 Å thick, with its lowest 67% of atoms held. In rev-vdW-DF2's tests of this slab with Cl, CO and an adatom, a finer k-mesh than the energies' moved an energy of adsorption by up to 0.02 eV (1.0%), a wider cell (where the site was the same) by 0.05 eV (2.3%), and more held layers by 0.06 eV (2.9%), where the percentages are of those energies' mean size.", "method": "Plane-wave PAW DFT in our DFT code. rev-vdW-DF2 made the structures and vibrations, from starts that learned potentials proposed, and r²SCAN+rVV10, optB88-vdW and RPBE are single points on those structures. optB88-vdW is close kin to rev-vdW-DF2, so their agreement shows little, and RPBE has no dispersion, so it binds large fragments too weakly. A star marks what is adsorbed. Each fragment is alone in its cell on a clean face, where a film that grows is crowded and rough. Energies are electronic, with no zero-point energy unless they say so. The slab is Ir96, with its lowest 64 atoms held, in a cell of 1.03 nm² by 30 Å, with a dipole correction. Its k-mesh is 2×2 shifted for structures and 3×3 shifted for energies, which are extrapolated from a Gaussian smearing of 0.2 eV. Each energy had a search for lower electronic states. rev-vdW-DF2's also tested for a magnet, and the other methods have spin only where it found one. Wavenumbers are with the slab held still, so by the reduced mass the stretch of a bond to one of its atoms is too low, by up to about half where that atom is much the lighter. Reactants and products are each at their lowest found, and apart, from runs that aren't among those timed here. Atoms count as bonded within 1.22 times the sum of their covalent radii plus 0.1 Å, and hollows of different stacking aren't told apart.", "search": "The learned potential PET-MAD began 18 scans and 40 guesses with the bonds half made, and refined the lowest, which it also tried at 24 other places. Another learned potential climbed from 32 copies of the lowest tops. DFT tried 1 of the lowest paths, and a lower one may exist. Moves between sites and conformers are taken to be faster than the step. One calculator jumped between all these structures, which is the likely cause of any warning on its trajectory's energy.", "known_errors": ["Against 15 barriers of small molecules on Ru, Rh, Ir and NiAl, derived from measurements (three are those of functionals that match molecular beams, one of them RPBE), the mean absolute error was 0.41 eV (46% of the mean size) in rev-vdW-DF2, 0.50 (55%) in r²SCAN+rVV10, 0.35 (39%) in optB88-vdW and 0.16 (18%) in RPBE. On average rev-vdW-DF2 put the 7 from the gas 0.56 eV (77%) too low, the 5 splittings on the surface 0.29 eV (31%) too low and the 3 recombinations 0.28 eV (22%) too high. In rev-vdW-DF2, 29 differences between them of over 0.2 eV (0.87 on average) were 58% off, and 86% had the right sign. So rev-vdW-DF2 missed our pass mark (0.2 eV and 25%, with differences under 50% off and 85% right in sign). RPBE met it. Trends between faces are barely tested. No measured case had a halogen, a precursor or a large ligand, or was on Mo or a silicide.", "A random 162 steps were searched again on PET-MAD alone, about three times as hard and from another seed. In rev-vdW-DF2 its top was over 0.1 eV lower (about 14% of a typical barrier) in 24, and that much higher in 11. Only 10 of the lower ones were converged saddles that lead to the products, and those were at most 0.5 eV lower.", "As a test of the program alone, VASP made r²SCAN+rVV10 single points on the same structures for 1099 steps of smaller fragments without spin. Its barriers differed from our DFT code's by a mean 0.004 eV (0.6% of their mean size), and by at most 0.03."], "outcome": "On the lowest proposed path DFT found no saddle, and its start relaxed straight to the products. The top is no stationary point: DFT relaxed it with its reacting coordinates held where PET-MAD's path was highest, and with springs on any other bond within the adsorbate that was about to part.", "rates": {"about": "By transition-state theory, at kT/h over the highest in free energy of the top and the two sides, with no tunnelling, diffusion or count of equivalent paths. Where two fragments meet, a constant is per site, and is to be multiplied by both coverages. The adsorbate's atoms vibrate harmonically on a rigid slab, with imaginary modes and those under 50 cm⁻¹ raised to that, which understates the entropy of what is loosely bound.", "°C": [200, 300, 400], "backward": {"rev-vdW-DF2_zero_point_change_to_the_top_eV": -0.06, "rev-vdW-DF2_prefactor_over_the_top_at_300_°C_per_s": "3.0e+11", "log10_rate_constant_per_s": {"rev-vdW-DF2": [-7.9, -4.5, -2.2], "r²SCAN+rVV10": [-9.6, -5.9, -3.3], "optB88-vdW": [-8.5, -5.0, -2.6], "RPBE": [-10.9, -7.0, -4.3], "range": [3.0, 2.5, 2.1], "range_without_RPBE": [1.7, 1.4, 1.1]}}}, "in_rev-vdW-DF2": {"apart": {"Me-amd*": "N to 1 Ir (×2)", "SiH*": "Si to 3 Ir"}, "along_the_path": {"top": {"eV_against_the_top_on_the_structures_mesh": 0.0, "parting_C6–Si11_Å": 2.02, "bonded": "N to 1 Ir; Si to 3 Ir; N to 2 Ir"}, "after": {"eV_against_the_top_on_the_structures_mesh": -1.32, "parting_C6–Si11_Å": 3.41, "bonded": "N to 1 Ir; Si to 3 Ir; N to 2 Ir"}}, "at_the_top": {"bonds_to_the_slab_Å": {"N5–Ir(s)": [1.96], "Si11–Ir(s)": [2.31, 2.4, 2.8], "N13–Ir(s)": [2.12, 2.21]}, "own_bonds_Å": {"C1–N5": 1.45, "N5–C6": 1.41, "C6–C7": 1.52, "C6–Si11": 2.02, "Si11–H12": 1.51, "C6–N13": 1.55, "N13–C14": 1.48}, "bader_charge_e": 0.46, "bader_charges_e": {"C1": 0.33, "N5": -0.94, "C6": 0.12, "C7": 0.02, "Si11": 1.9, "N13": -0.84, "C14": 0.3}, "work_function_eV": {"clean": 5.75, "with_it": 4.18}, "d_band_centre_of_the_bonded_atoms_when_clean_eV": -2.13, "largest_move_of_a_slab_atom_Å": 0.22, "wavenumbers_cm-1": "23i 102 123 141 160 206 246 278 301 304 319 333 376 393 418 439 470 476 547 570 657 680 847 987 1010 1039 1043 1058 1068 1098 1139 1215 1349 1364 1376 1384 1393 1405 1413 1442 1455 2058 2767 2863 2910 2934 2941 2978 2994 3012 3042", "structure_Å": "C1 0.00 0.00 2.89; H2 -0.14 -1.08 3.11; H3 -0.90 0.35 2.35; H4 0.06 0.56 3.84; N5 1.17 0.20 2.05; C6 2.46 0.14 2.63; C7 2.49 -0.02 4.14; H8 2.03 -0.97 4.48; H9 1.95 0.81 4.60; H10 3.52 0.03 4.52; Si11 3.47 1.76 1.94; H12 4.29 2.26 3.10; N13 3.32 -0.87 1.83; C14 4.33 -1.51 2.69; H15 3.84 -2.13 3.46; H16 5.00 -0.77 3.16; H17 4.97 -2.19 2.10; Ir(s) 1.10 0.30 0.09; Ir(s) 4.03 0.23 0.18; Ir(s) 2.53 2.73 0.08; Ir(s) 5.30 2.68 0.03; Ir(s) 2.59 -2.05 0.11"}}, "notes": ["SiHC(CH3)(NCH3)2* has no energy, as it relaxed to Me-amd* + SiH*."], "run_times": ["a search for a fragment's poses with the learned potential PET-MAD (113 atoms): 1,172 s on 16 vCPUs (Intel Xeon).", "a search for a step's saddles with the learned potential PET-MAD (113 atoms): 1,496 s on 16 vCPUs (AMD EPYC).", "rev-vdW-DF2 search for a saddle and its ends in our DFT code, with the learned potential PET-MAD choosing the steps, 2 runs (113 atoms): 582 to 2,495 s each on 16 vCPUs (Intel Xeon).", "rev-vdW-DF2 relaxation of a slab in our DFT code (96 atoms): 58 s on 16 vCPUs (AMD EPYC).", "rev-vdW-DF2 single point on a slab in our DFT code, with a search for lower electronic states, 3 runs (96 to 113 atoms): 37 to 741 s each on 16 vCPUs (AMD EPYC, Intel Xeon).", "r²SCAN+rVV10 single point on a slab in our DFT code, with a search for lower electronic states, 2 runs (96 to 113 atoms): 276 to 960 s each on 16 vCPUs (AMD EPYC, Intel Xeon).", "optB88-vdW single point on a slab in our DFT code, with a search for lower electronic states, 2 runs (96 to 113 atoms): 70 to 81 s each on 16 vCPUs (AMD EPYC).", "RPBE single point on a slab in our DFT code, with a search for lower electronic states, 2 runs (96 to 113 atoms): 52 to 103 s each on 16 vCPUs (AMD EPYC, Intel Xeon).", "searches for saddles and their ends with a learned potential, and not DFT (113 atoms): 28 s on one shared H100.", "rev-vdW-DF2 force constants of an adsorbate by finite differences in our DFT code, 3 runs (113 atoms): 779 to 1,019 s each on 16 vCPUs (AMD EPYC)."]}